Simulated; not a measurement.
{"formula": "Sr3In2As4", "space_group": "Pnnm", "property": "dielectric response", "method": {"name": "r²SCAN perturbation theory for the field, and r²SCAN+rVV10 finite displacements for the vibrations, at 0 K", "program": "dft", "known_error": "In our tests against measurements, in r²SCAN, electronic permittivities of main-group and closed-shell compounds were typically 4% too high (65 crystals), and static ones under 20 were 4% off (85, mostly measured at room temperature)."}, "notes": ["In our tests on crystals that have gaps under 1.5 eV and no Pb or Bi, the electronic permittivity was up to 40% off.", "The indices and the reflectance, at normal incidence, hold well below the gap and above the vibrations, and the polarisability is by Clausius and Mossotti's relation. A single permittivity is a mean over directions, and the single index and the reflectance follow from the mean electronic permittivity. The principal indices are listed lowest first, and the birefringence is their spread.", "Tensors have x along a and y in the plane of a and b, and a Born tensor is that of the atom at its site's listed position, with a row for each direction of the field. An element's sites are numbered in the structure's order.", "The listed frequencies are harmonic, at Γ and transverse, with each degenerate set given once. Stability away from Γ wasn't calculated."], "caution": "Some of these results are doubtful; see the notes after them.", "values": {"static_permittivity": 16.8, "electronic_permittivity": 9.89, "ionic_permittivity": 6.93, "refractive_index": 3.15, "principal_refractive_indices": [3.047, 3.15, 3.235], "birefringence": 0.188, "reflectance_below_the_gap": 0.268, "electronic_polarisability_Å3_per_formula_unit": 45.8, "static_permittivity_tensor": [[18.1, 0, 0], [0, 16.2, 0], [0, 0, 16.2]], "electronic_permittivity_tensor": [[9.29, 0, 0], [0, 9.92, 0], [0, 0, 10.5]], "born_charges_e": [{"site": "Sr1", "mean": 2.16, "tensor": [[2.93, 0.01, 0], [-0.1, 1.47, 0], [0, 0, 2.09]]}, {"site": "Sr2", "mean": 2.5, "tensor": [[1.99, -0.52, 0], [-0.09, 3.23, 0], [0, 0, 2.29]]}, {"site": "In", "mean": 2.4, "tensor": [[2.16, -0.26, 0], [-0.42, 2.21, 0], [0, 0, 2.83]]}, {"site": "As1", "mean": -3.14, "tensor": [[-2.54, -0.23, 0], [-0.12, -3.13, 0], [0, 0, -3.74]]}, {"site": "As2", "mean": -2.85, "tensor": [[-3.08, 0.02, 0], [0.36, -3.04, 0], [0, 0, -2.42]]}], "infrared_active_frequencies_cm-1": [33, 59, 77, 88, 92, 95, 98, 99, 109, 121, 122, 136, 152, 160, 164, 168, 170, 172, 196, 197, 200, 221], "permittivity_that_each_adds": [0.0, 0.7, 0.35, 0.0, 0.05, 0.05, 0.01, 0.04, 0.01, 0.13, 1.19, 0.47, 0.32, 0.08, 0.03, 0.8, 1.81, 0.07, 0.39, 0.01, 0.36, 0.06], "other_optical_frequencies_cm-1": [52, 52, 53, 64, 71, 80, 81, 85, 90, 91, 93, 104, 109, 115, 116, 128, 134, 142, 144, 163, 170, 170, 172, 172, 184, 191, 202, 206, 209], "highest_polar_longitudinal_frequency_cm-1": 227}, "structure": {"cell": {"a": 6.951, "b": 16.661, "c": 4.433}, "sites": [["Sr", "2a", 0, 0, 0], ["Sr", "4g", 0.2914, 0.1982, 0], ["In", "4g", 0.1363, 0.4144, 0], ["As", "4g", 0.2384, 0.8327, 0], ["As", "4g", 0.2431, 0.569, 0]], "relaxed_in": "r²SCAN+rVV10", "starting_structure": "a calculated one from the Alexandria database"}, "ground_state": {"method": "r²SCAN+rVV10", "program": "dft", "energy_above_hull_meV_per_atom": 0, "magnetic_order": "none"}, "notes_on_the_results": {"notes": ["The least direct gap is only 0.54 eV in r²SCAN+rVV10, whose gaps are usually too narrow, so the electronic permittivity and the figures that grow with it may be too large. In our tests r²SCAN's ε∞ was 7% above measurement in GaAs, but 29% in Cu₂O, whose band edge has d states.", "Of the 6.93 that the ions add to the mean permittivity, 1.81 comes from the vibration at 170 cm⁻¹ (kinetic energy 66% As, 19% Sr and 15% In), 1.19 from that at 122 cm⁻¹ (54% Sr and 40% As) and 0.80 from that at 168 cm⁻¹ (67% As and 24% In). The lowest vibration that adds 0.1 or more is at 59 cm⁻¹ (67% Sr, 17% As and 16% In), and adds 0.70. The polar vibrations' mean frequency, weighted by what each adds and taken over inverse squares, is 115 cm⁻¹.", "The lowest optical vibration's kinetic energy is 43% As, 39% In and 18% Sr, and the highest one's 63% As, 25% In and 12% Sr.", "The structure's symmetry forbids piezoelectricity.", "The remaining notes are on the crystal's structure and ground state.", "Learned potentials relaxed some other structures of this formula and put them higher, and DFT didn't calculate them, so one may still be lower.", "At its size, the gap in r²SCAN+rVV10 is typically 20 to 40% too narrow, by our tests, and can be under half the real one."]}, "run_times": {"this_property": ["r²SCAN+rVV10 finite-difference Γ-point phonons with their ground state (18 atoms, 84 k-points): 6.8 min on 16 vCPUs (Intel Xeon).", "r²SCAN DFPT permittivity and Born charges with their ground state (18 atoms, 84 k-points, further k-points of its own for the field's response): 3.5 min on 16 vCPUs (Intel Xeon).", "Together these used 2.7 vCPU-hours."]}}